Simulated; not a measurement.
{"formula": "Ni7GaP2", "space_group": "I4/mmm", "property": "optical response and colour of a metal", "method": {"name": "r²SCAN", "program": "dft", "known_error": "In our tests on 21 metals, its reflectance near 633 nm missed the measured one by 4 percentage points in the median, but by 19 to 28 in copper, TiN and AuAl₂, and in an earlier test by 38 in VN."}, "notes": ["The spectrum is that of independent particles, without local fields or spin–orbit coupling. The free electrons' damping isn't calculated, but taken as 0.1 eV. The transitions between bands are smeared by 0.1 eV, and their lifetimes, which would smooth peaks and dips, are left out.", "A reflectance is a flat surface's at normal incidence, and the colour is that of its mirror reflection in daylight. They and ε are means over polarisations. The film is free-standing and has that mean ε, and the sunlight is AM1.5G. The sphere is far smaller than the wavelength, and a value for a range is a mean over photon energy.", "The lowest plasmon is taken as the first energy at which ε₁ rises through zero with an ε₂ under 2, or under 5 if that zero is sharp. The strongest peak of energy loss can lie far higher. Over 8 eV ε₁ often grazes zero, so the plasmon can be many eV wide, and another zero could have counted. Its energy hasn't been tested against measurement."], "structure": {"cell": {"a": 3.606, "c": 17.544}, "sites": [["Ni", "2a", 0, 0, 0], ["Ni", "4d", 0, 0.5, 0.25], ["Ni", "8g", 0, 0.5, 0.1007], ["Ga", "2b", 0, 0, 0.5], ["P", "4e", 0, 0, 0.172]], "relaxed_in": "r²SCAN", "starting_structure": "a guess, made by putting other elements into another crystal's structure, and relaxing or resizing it with learned potentials"}, "values": {"unscreened_plasma_energy_of_free_electrons_eV": 4.0, "least_unscreened_plasma_energy_over_polarisations_eV": 3.69, "polarisation_of_plasmon_and_onset": "across c", "lowest_plasmon_eV": 20.36, "interband_onset_eV": null, "reflectance_percent": {"450 nm": 54, "550 nm": 57, "633 nm": 61, "650 nm": 62}, "permittivity_at_633_nm": {"ε1": -7.2, "ε2": 19}, "interband_ε2": {"0.5 eV": 48, "0.75 eV": 42, "1 eV": 51, "1.25 eV": 45, "1.5 eV": 31, "2 eV": 18, "3 eV": 9.2, "5 eV": 6.2}, "plasmonic_quality_−ε1/ε2_at_633_nm": 0.38, "colour_CIELAB": {"L*": 81, "a*": 1, "b*": 4, "C*": 4}, "sunlight_absorbed_by_an_opaque_piece_percent": 38, "daylight_through_a_10_nm_film_percent": 26, "width_of_hyperbolic_range_eV": 0.0, "absorption_of_a_small_sphere_in_water_um2_per_um3": {"400 to 700 nm": 20, "700 to 1350 nm": 4.1}, "mean_interband_ε2_from_800_to_2500_nm": 44}, "ground_state": {"method": "r²SCAN", "program": "dft", "energy_above_hull_meV_per_atom": 8, "magnetic_order": "none"}, "notes_on_the_results": {"notes": ["The free electrons' plasma energy is 4.00 eV (4.1 across c and 3.7 along c). The plasmon is given for light polarised across c, where the crystal conducts best. That polarisation's ε₁ first rises through zero at 0.80 eV, but with an ε₂ of 48 that is too damped to count as a plasmon. The lowest zero that is sharp, or has little loss, is the plasmon at 20.36 eV.", "Up to 8 eV, the mean ε₂ of the transitions between bands has local peaks of 51 at 1.0 eV and 10 at 4.2 eV. For light polarised across c, the ε₂ of the transitions between bands is already over 1 at 0.3 eV, the lowest energy that is looked at, so no onset is given. A clear window, in which it stays under 1 just above the plasmon, is looked for only where the plasmon lies under 5 eV.", "At 633 nm, depending on the polarisation, it reflects 60% across c and 65% along c, a contrast of 5 points.", "The absorption of a small sphere of it in water has no strong, clear peak between 0.5 and 5 eV, but rises to 72 μm² per μm³ by 5 eV. The sphere's plasmon needs ε₁ near −3.5 and a small ε₂.", "From 7.40 eV to 8 eV, the highest that is looked at, ε₁ is negative for one polarisation and positive for another, and that is the widest of several such stretches. But to count as hyperbolic it has to be larger in size than ε₂ in both, and no such range is 0.05 eV wide. Within that stretch it comes nearest at 7.92 eV, where ε is −0.43 + 5.2i across c and 0.69 + 5.3i along c."]}, "run_times": {"this_property": ["r²SCAN single point with independent-particle optics (10 atoms, 576 k-points, 151 bands, k·p interpolation between the k-points): 1.9 min on 4 vCPUs (AMD EPYC)."]}}